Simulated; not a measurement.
{"formula": "BaNb2O4", "space_group": "Pbcm", "property": "self-trapping of a carrier as a small polaron", "of": {"carrier": "hole"}, "method": {"name": "r²SCAN supercell at one k-point, searched from several distortions in PBEsol, with the carrier's self-interaction avoided by taking its energy from an orbital of the distorted, neutral cell and its forces from a run with a twentieth of it", "program": "VASP 6.6.1, with our DFT code for the permittivities", "known_error": "In 34 cases in oxides and halides, of which only three were free holes, it agreed with measurement on whether a carrier traps itself."}, "notes": ["A starting distortion around a single atom was calculated for Nb and O, and for no other element.", "Only a few of the crystal's bonds and sites were distorted, so a trap elsewhere isn't ruled out."], "structure": {"cell": {"a": 5.12, "b": 13.248, "c": 5.907}, "sites": [["Ba", "4d", 0.2085, 0.0038, 0.25], ["Nb", "4c", 0.3481, 0.25, 0], ["Nb", "4d", 0.1533, 0.748, 0.25], ["O", "4d", 0.4815, 0.6519, 0.25], ["O", "4d", 0.4882, 0.8451, 0.25], ["O", "8e", 0.0127, 0.1513, 0.5045]], "relaxed_in": "r²SCAN", "starting_structure": "a guess, made by putting other elements into another crystal's structure, and relaxing or resizing it with learned potentials"}, "values": {"trapping_energy_eV": 0.0}, "ground_state": {"method": "r²SCAN", "program": "our DFT code", "energy_above_hull_meV_per_atom": 44, "magnetic_order": "none"}, "notes_on_the_results": {"notes": ["The supercell has 112 atoms, and its images lie 11.8 Å apart. In that cell, at one mean-value k-point, away from Γ, VASP relaxed six starting distortions with PBEsol, in which none bound the hole, and then the likeliest of them with r²SCAN. In r²SCAN, at that k-point, the undistorted cell's highest filled orbital is 70% on Nb and 28% on O, counting only what lies within spheres about the atoms.", "No self-trapped hole was found. From the likeliest starting structure it spread too far to count as localised in both functionals, even when the forces that it exerts on the atoms were artificially increased. So the trapping energy is given as 0. A large polaron, wider than the cell, isn't ruled out.", "The remaining notes are on the crystal's structure and ground state.", "At its size, the gap in r²SCAN is typically 20 to 40% too narrow, by our tests, and can be under half the real one."]}, "run_times": {"this_property": ["Our DFT code, r²SCAN single point (28 atoms, 24 k-points): 14 s on 4 vCPUs (Intel Xeon).", "Our DFT code, r²SCAN DFPT Γ-point phonons, permittivity and Born charges with their ground state (28 atoms, 60 k-points, further k-points of its own for the field's response): 2.8 min on 16 vCPUs (AMD EPYC).", "pydefect, finite-size charge corrections, 2 runs: 3 to 4 s each on 4 vCPUs (AMD EPYC)."]}}